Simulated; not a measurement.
{"formula": "Na2SrPuF8", "space_group": "I-4m2", "property": "relaxed structure and formation energy", "method": {"name": "r²SCAN+U (U = 1 eV on Pu)", "program": "dft", "known_error": "On 18 oxides and halides of Np and Pu in our tests, each left out of the fit of its elements' energies, it missed measured formation enthalpies by 0.04 eV per atom on average, but, partly against estimated enthalpies, it put some halides 0.05 to 0.27 too low."}, "notes": ["A learned potential took the relaxation's first steps, and DFT finished it. No distortion of lower symmetry was looked for, except any that an order of spins or orbitals brings, so the crystal may be unstable against one.", "The values with spin–orbit coupling rest on a further run, with no atom moved and the spins started along c. All the others leave it out.", "The hull is built from a list of measured and predicted phases of these elements, in the same method. Most of those were relaxed by a learned potential and then loosely by DFT, which in a few left the potential's cell as it was.", "The energies of the metals with a U, and of O₂, F₂ and Cl₂, each have a shift that is fitted to measured formation enthalpies.", "The density takes Pu's mass number as 244.", "A label such as Na1 counts that element's sites, in the structure's order.", "The formation energy is relative to bcc Na, fcc Sr (ferromagnetic in r²SCAN, unlike the real metal; the moments lower that metal by about 8 meV per Sr atom), Pu's fitted energy and F₂'s fitted energy.", "Our list of phases has no other structure of this formula, so none was compared.", "The moments on plutonium are the spins alone, without the orbital moment, which opposes the spin and is usually as large or larger. The real moments on plutonium, and their order, may be quite different, or they may vanish.", "Plutonium has no stable isotope, so this crystal is radioactive.", "The formation energy isn't corrected for spin–orbit coupling.", "In our tests on NpO₂ and PuO₂, the gap in r²SCAN+U was 0.9 to 1.4 eV too narrow (against the measured gaps in McCleskey et al., J. Appl. Phys. 113, 013515, 2013).", "r²SCAN+U can choose the wrong magnetic order, or give one to a crystal that really has none."], "caution": "Some of these results are doubtful; see the notes after them.", "values": {"formation_energy_eV_per_atom": -3.728, "energy_above_hull_meV_per_atom": 1, "band_gap_eV": 2.49, "gap_is_direct": false, "least_direct_gap_eV": 2.51, "density_g_per_cm3": 5.14, "volume_Å3_per_atom": 14.26, "magnetic_order": "ferromagnetic", "kind_of_order_is_decided_in_this_method": false, "net_moment_μB_per_formula_unit": 4.0, "band_gap_with_spin_orbit_eV": 2.4, "dimensions_of_bonding": 3, "is_polar": false, "nearest_neighbours_Å": {"Pu–F": 2.27, "Na–F": 2.44, "Sr–F": 2.46}, "neighbours": {"Na1": "8 F at 2.44 Å [NaF₈ cube]", "Na2": "8 F at 2.45 Å [NaF₈ cube]", "Sr": "8 F at 2.46 Å [SrF₈ cube]", "Pu": "8 F at 2.27 Å [PuF₈ cube]", "F": "1 Pu at 2.27 Å, 2 Na at 2.44 and 2.45 Å and 1 Sr at 2.46 Å"}, "shortest_distances_of_other_pairs_Å": {"Na–Sr": 3.92, "Na–Pu": 3.92, "Na–Na": 3.93, "Sr–Pu": 3.93}, "lowest_mixture_of_other_formulas": [{"formula": "Na2PuF6", "space_group": "P-3", "share_of_atoms": 0.75, "formation_energy_eV_per_atom": -3.555, "structure_is_by_analogy": true}, {"formula": "SrF2", "space_group": "Fm-3m", "share_of_atoms": 0.25, "formation_energy_eV_per_atom": -4.254, "structure_is_from": "the Materials Project"}], "energy_above_that_mixture_meV_per_atom": 1}, "structure": {"cell": {"a": 5.538, "c": 11.162}, "sites": [["Na", "2a", 0, 0, 0], ["Na", "2c", 0, 0.5, 0.25], ["Sr", "2b", 0, 0, 0.5], ["Pu", "2d", 0, 0.5, 0.75], ["F", "16j", 0.2348, 0.2621, 0.8677]], "relaxed_in": "r²SCAN+U (U = 1 eV on Pu)", "before_relaxation": {"source": "a calculated one from the Alexandria database", "space_group": "I-4m2", "cell": {"a": 5.614, "c": 11.294}, "sites": [["Na", "2a", 0, 0, 0], ["Na", "2c", 0, 0.5, 0.25], ["Sr", "2b", 0, 0, 0.5], ["Pu", "2d", 0, 0.5, 0.75], ["F", "16j", 0.2334, 0.265, 0.8675]]}}, "notes_on_the_results": {"notes": ["The lowest orders that were compared lie within 1 meV per magnetic atom of each other, so in this method the crystal would order only below about 10 K, if at all, unless other pairs of spins couple more strongly.", "Through its 8 F, each Na shares edges with 4 Na, 4 Sr and 4 Pu. Through its 8 F, Sr shares edges with 8 Na and 4 Pu. Through its 8 F, Pu shares edges with 8 Na and 4 Sr.", "The magnetic order is undecided, since the lowest states are too close to rank with confidence.", "An order of the f orbitals shifts atoms by up to 0.03 Å, which is averaged out in the structure that is given. Before that averaging, Pu has 8 F (6 at 2.26 and 2 at 2.30 Å).", "Occupations of the f shells' natural orbitals, out of 1 for each spin, with U = 1 eV on Pu: Pu, majority 0.99 × 4, 0.15, 0.07 × 2 and minority 0.12, 0.06 × 2, 0.05, 0.04 × 3. These 5f orbitals are found without spin–orbit coupling, which would mix them, so the real states are combinations of them.", "The electrons with a U may settle in several states, and this is the lowest that a search found in this cell. The orbitals with a U have less symmetry than the starting structure, and the atoms were free to follow.", "The band gap is indirect, from Γ to the zone-boundary point k = (0.5, 0, 0.5). Both edges of the gap belong to the majority spin. The least direct gap within one spin lies at Γ. Here k is in the reciprocal axes of the conventional cell."]}, "run_times": {"relaxation_and_ground_state": ["The learned potential PET-OMat, first guess at the structure, which DFT may not use (12 atoms): 10 s on 4 vCPUs (AMD EPYC).", "r²SCAN+U single point, 12 runs (spin-polarised): from 22 s (12 atoms, 32 k-points, light settings) to 4.2 min (12 atoms, 60 k-points) on 4 vCPUs (Intel Xeon), summing to 12 min.", "r²SCAN+U single point, 2 runs (24 atoms, 24 k-points, spin-polarised, light settings): 16 to 19 s each on 16 vCPUs (Intel Xeon).", "r²SCAN+U search for the lowest filling of the orbitals, 3 runs (12 atoms, 16 k-points, spin-polarised, light settings): 15 s to 4.1 min each on 4 vCPUs (Intel Xeon), summing to 6.9 min.", "r²SCAN+U relaxation (12 atoms, 75 k-points, spin-polarised, 7 steps): 8.3 min on 4 vCPUs (Intel Xeon).", "r²SCAN+U relaxation, 5 runs (spin-polarised): from 80 s (12 atoms, 245 k-points, 2 steps) to 6.8 min (24 atoms, 120 k-points, 2 steps) on 16 vCPUs (Intel Xeon), summing to 18 min.", "r²SCAN+U single point with band energies, 2 runs (12 atoms, 240 k-points, spin-polarised): 68 s (bands at 40 k-points) and 3.5 min (bands at 117 k-points) on 16 vCPUs (Intel Xeon).", "r²SCAN+U single point with band energies (12 atoms, 32 k-points, bands at 14 k-points, spin-polarised): 67 s on 4 vCPUs (Intel Xeon).", "r²SCAN+U+SOC single point with band energies (12 atoms, 32 k-points, bands at 14 k-points): 2.7 min on 16 vCPUs (Intel Xeon).", "Together these used 8.7 vCPU-hours."]}}